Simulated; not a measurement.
{"formula": "Ag3BiBr2Cl6", "space_group": "C2/m", "property": "magnetic ground state among collinear orders", "method": {"name": "r²SCAN+rVV10", "program": "dft", "known_error": "On oxides and halides that come out as metals without a U in our tests, it told rightly whether a magnet has a net moment or is an antiferromagnet in 25 of 44, and gave moments to 32 of 38 that have no magnetic order. Its competing phases and elements may have used any of our builds. Put on one zero, their energies agreed within 0.13 meV per atom in nine of ten, but about one magnetic run in fifty ended in another state."}, "notes": ["The moments are spins alone, and a site's is that within a sphere whose radius is about 0.4 of its atom's shortest bond.", "A label such as Ag2 counts that element's sites, in the structure's order.", "The values with spin–orbit coupling rest on a further run, with no atom moved and the spins started along c. All the others leave it out.", "Without a U, r²SCAN+rVV10 can turn an insulating oxide or halide with moments into a metal.", "r²SCAN+rVV10 can give a metal moments that are too large, or that the real one lacks, and can choose the wrong order."], "caution": "Some of these results are doubtful; see the notes after them.", "structure": {"cell": {"a": 13.469, "b": 7.667, "c": 5.95, "beta": 92.27}, "sites": [["Ag", "2a", 0, 0, 0], ["Ag", "4f", 0.25, 0.25, 0.5], ["Bi", "2d", 0, 0.5, 0.5], ["Br", "4i", 0.167, 0, 0.2493], ["Cl", "4i", 0.3345, 0, 0.7482], ["Cl", "8j", 0.0869, 0.248, 0.7611]], "relaxed_in": "r²SCAN+rVV10", "starting_structure": "a calculated one from the Alexandria database"}, "values": {"magnetic_order": "antiferromagnetic", "kind_of_order_is_decided_in_this_method": true, "net_moment_μB_per_formula_unit": 0.0, "site_moments_μB": {"Ag2": [0.2, -0.2], "Br": [0.18, -0.18], "Cl1": [0.07, -0.07]}, "with_spin_orbit": {"sizes_of_spin_moments_μB": {"Ag": {"from": 0.0, "to": 0.19}, "Br": 0.17}}, "without_it_on_the_same_k_points": {"sizes_of_spin_moments_μB": {"Ag": {"from": 0.0, "to": 0.19}, "Br": 0.17}}, "list_of_orders": [{"order": "the ground state's order (spins opposed in all of the Ag2–Ag2 pairs at 6.73 Å)", "energy_meV_per_magnetic_atom": -7.8}, {"order": "parallel spins", "energy_meV_per_magnetic_atom": 0}, {"order": "no moments", "energy_meV_per_magnetic_atom": 7.9}]}, "ground_state": {"method": "r²SCAN+rVV10", "program": "dft", "energy_above_hull_meV_per_atom": 38}, "notes_on_the_results": {"notes": ["By their coarse meshes of k-points, the list's energies can be several meV off.", "Spins are parallel out to 5.95 Å, and opposed in all of the Ag2–Ag2 pairs at 6.73 Å and in none at 7.08 Å. The spins form alternating (100) layers, 6.7 Å apart.", "This is the lowest state found from ten collinear starts. The list's distances and energies, per magnetic atom, are from rougher runs with fewer k-points, on the structure relaxed from parallel spins. With the full k-points, and relaxed only where that promised a gain, this state lies 8.7 meV per magnetic atom below parallel spins. Relaxing this order promised next to no gain, so its structure is the one to which the parallel start relaxed. The atoms that count as magnetic here are 2/3 of the Ag."]}}